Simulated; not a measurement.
{"formula": "Ga8As7P", "space_group": "F-43m", "property": "point defect", "of": {"defect": "Mg on Ga's site", "site": ["Ga", "16e", 0.6227, 0.6227, 0.6227]}, "method": {"name": "r²SCAN supercell at one k-point, searched from several starting structures in PBEsol, corrected for its size, and set against HSE06's band edges", "program": "VASP 6.6.1, with our DFT code for the band edges and the permittivity, and pydefect 0.10.1 for the correction", "known_error": "Twenty-four acceptors' levels were 0.26 eV from measured ones on average, and mostly too deep; formation energies were 0.5 eV off for Schottky and Frenkel pairs, nearly all in halides, and a like calculation of neutral oxygen vacancies was 0.8 eV off."}, "notes": ["Only the nearest neighbours are listed, so longer bonds may be left out.", "The remaining notes are on the crystal's structure and ground state.", "The gap in r²SCAN is typically 20 to 30% too narrow, by our tests."], "caution": "Some of these results are doubtful; see the notes after them.", "structure": {"cell": {"a": 11.278}, "sites": [["Ga", "16e", 0.1251, 0.1251, 0.1251], ["Ga", "16e", 0.6227, 0.6227, 0.6227], ["As", "4a", 0, 0, 0], ["As", "24g", -0.0001, 0.25, 0.25], ["P", "4b", 0.5, 0.5, 0.5]], "relaxed_in": "r²SCAN", "starting_structure": "an ordered model of a disordered alloy, made by putting other elements into a structure from the Materials Project or the Crystallography Open Database and relaxing it with the learned potential PET-OMat"}, "values": {"host_band_gap_eV": 1.49, "stable_charges": [0, -1], "transition_levels": [{"charges": "0/-1", "above_valence_band_eV": 0.03, "below_conduction_band_eV": 1.46, "kind": "shallow acceptor"}], "formation_energy_with_fermi_level_at_valence_band_top_eV": {"0": 0.96, "-1": 0.99}, "formation_energy_with_fermi_level_in_mid_gap_eV": 0.25, "growth_for_these_energies": {"favours_the_defect": "most", "chemical_potentials_from_elements_at_0_K_eV": {"Mg": -1.28, "Ga": -0.85}, "in_equilibrium_with": ["solid GaP from the Materials Project", "solid Mg₃As₂ from the Materials Project", "solid MgAs₄ from the Materials Project"]}}, "ground_state": {"method": "r²SCAN", "program": "our DFT code", "energy_above_hull_meV_per_atom": 3, "magnetic_order": "none"}, "notes_on_the_results": {"notes": ["Charges from +1 to −1 were calculated, in a supercell of 64 atoms whose images lie 11.3 Å apart. There, at one mean-value k-point, away from Γ, VASP relaxed six defect structures with PBEsol, and then, with r²SCAN, the best at each charge that the defect held. A relaxation stops, often at its first step in the second functional, once it is predicted to gain under 4 meV more in the first or 8 meV in the second, and that gain is counted. One that runs out of steps may have up to 50 meV left. The size correction (after Kumagai and Oba) uses a static permittivity of 13.2. Of two sites it is on the one that is lowest at a charge of −1, by 0.18 eV in PBEsol. Its other charges were started only there, and on another site its levels may differ.", "Aligned by the mean electrostatic potential, HSE06's valence-band top lies 0.17 eV below r²SCAN's, and its conduction-band bottom 0.24 eV above r²SCAN's, whose gap is 1.08 eV with the supercell's settings. Unless it is said below, a deep level stays put while those edges move, so its depth changes by that edge's shift.", "The level (0/−1) is shallow: no deeper state of its hole was found by a search that began in PBEsol, and a hydrogen-like model with a calculated band mass of 0.43 free-electron masses binds it by roughly 0.034 eV.", "At a charge of −1, it has 1 P at 2.47 Å and 3 As at 2.53 Å, where Ga had 1 P at 2.40 Å and 3 As at 2.46 Å.", "These energies put the crystal 3 meV per atom above its competing phases of other formulas, which is within the functional's error, so it is taken as level with them, which narrows the chemical potentials' range or fixes them.", "With the Fermi level less than 0.50 eV below the conduction-band bottom its energy is below zero, so it would form until it had pushed the Fermi level back."]}, "run_times": {"this_property": ["Our DFT code, r²SCAN single point (16 atoms, 3×3×3 k-mesh): 8 s on 4 vCPUs (AMD EPYC).", "Our DFT code, HSE06 single point (16 atoms, 4×4×4 k-mesh): 50 s on 16 vCPUs (AMD EPYC).", "Our DFT code, r²SCAN single point with band energies (16 atoms, 4×4×4 k-mesh, bands at 4 k-points): 12 s on 4 vCPUs (AMD EPYC).", "Our DFT code, r²SCAN DFPT Γ-point phonons, permittivity and Born charges with their ground state (16 atoms, 4×4×4 k-mesh, 7×7×7 k-mesh for the density and further k-points of its own for the field's response): 97 s on 16 vCPUs (AMD EPYC).", "pydefect, finite-size charge corrections, 5 runs: 2 s each on 4 vCPUs, summing to 10 s.", "Its runs, timed or not, include those on the perfect crystal, and any on an element, but not those behind its hull of competing phases."]}}